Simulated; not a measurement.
{"fragment": "MoO2Br2", "formula": "MoO2Br2", "covered_by": "Mo*, 24 in the cell, or 17.7 a nm²", "face": "Mo₃Si(110)", "about": "Part of a network of reactions for the thermal atomic layer deposition of Mo3Si on itself. The slab was cut from the crystal at rev-vdW-DF2's lattice (a = 4.891 Å), and is 6.7 Å thick, with its lowest 44% of atoms held and Si outermost. In rev-vdW-DF2 it had the lowest surface energy of 15 endings of 5 low-index faces that aren't polar, each in its smallest cell, at chemical potentials midway between those of the film's equilibria with its two neighbouring solids. In rev-vdW-DF2's tests of this slab with Cl, CO and an adatom, a finer k-mesh than the energies' moved an energy of adsorption by up to 0.008 eV (0.5%), a wider cell (where the site was the same) by 0.005 eV (0.3%), and more held layers by 0.05 eV (3.1%), where the percentages are of those energies' mean size.", "method": "Plane-wave PAW DFT in our DFT code. rev-vdW-DF2 made the structures and vibrations, from starts that learned potentials proposed, and r²SCAN+rVV10, optB88-vdW and RPBE are single points on those structures. optB88-vdW is close kin to rev-vdW-DF2, so their agreement shows little. RPBE has no dispersion, so it binds large fragments too weakly, to the slab and to each other. A star marks what is adsorbed. Energies are electronic, with no zero-point energy unless they say so. PET-MAD ran with D3 dispersion. The slab is Mo48Si24, with its lowest 32 atoms held, in a cell of 1.35 nm² by 25 Å, with a dipole correction. Its k-mesh is 2×2 shifted for structures and 3×3 shifted for energies, which are extrapolated from a Gaussian smearing of 0.2 eV. Each energy had a search for lower electronic states. rev-vdW-DF2's also tested for a magnet, and the other methods have spin only where it found one. In a bond or a structure the slab's atoms are marked (s) and the layer's (l), and z is from the slab's highest atom under the layer alone. Atoms count as bonded within 1.22 times the sum of their covalent radii plus 0.1 Å, and hollows of different stacking aren't told apart. Wavenumbers are with the slab held still, so by the reduced mass the stretch of a bond to one of its atoms is too low, by up to about half where that atom is much the lighter. The layer is held still too, so the stretch of a heavy atom's bond to one of its light atoms can be several times too low. The layer serves as the surface. Its atoms stay near their places in the lowest arrangement found in which all touch the slab, and none of the slab's moves by over about 1.8 Å. Each energy is taken against that layer alone. Whatever the equation names is added to the whole layer. Whether such a layer would form, or last at a process's temperature, isn't tested here.", "the_layer_alone_in_rev-vdW-DF2": {"copies_by_their_bonds": {"Mo to 3 Mo and 3 Si": 8, "Mo to 2 Mo and 2 Si": 8, "Mo to 1 Si": 8}, "contacts_of_bonding_length_between_copies": {"Mo–Mo": 80}}, "known_errors": ["Against 9 binding energies of H, O and small molecules on Ru, Rh and Ir, derived from measurements, the mean absolute error was 0.33 eV (29% of the mean size) in rev-vdW-DF2, 0.49 (43%) in r²SCAN+rVV10, 0.33 (29%) in optB88-vdW and 0.29 (25%) in RPBE. In rev-vdW-DF2, all of them were too strong. RPBE's error is mostly that of NH₃ and two alkanes, which it binds too weakly or not at all. In rev-vdW-DF2, 7 differences between them of over 0.2 eV (0.61 on average) were 25% off, and 100% had the right sign. So rev-vdW-DF2 missed our pass mark (0.2 eV and 25%, with differences under 50% off and 85% right in sign). Trends between faces are barely tested. No measured case had a halogen, a precursor or a large ligand, or was on Mo or a compound.", "In all 26 whole reactions that were checked against tabulated enthalpies (of metal halides, carbonyls and RuO₄), all four methods put the way from the gaseous precursor to the film too far uphill, by a mean 1.6 to 1.9 eV a molecule (47% to 57% of the mean size). Their spread doesn't show this error, and how it's shared among the steps is unknown.", "That check is of clean faces. Among spectators only two values were checked, water's binding among O on Ru and CO's barrier to burning among O on Rh (with 0.44 of a layer, against the measured 0.5), and the mean absolute error was 0.18 eV (20% of the mean size) in rev-vdW-DF2, 0.33 (37%) in r²SCAN+rVV10, 0.18 (21%) in optB88-vdW and 0.27 (30%) in RPBE. These are too few for a pass.", "A lower arrangement may exist. A fragment that is no step's reactant has seldom had such a start.", "Of 161 random states and tops on covered faces, a search twice as long from another seed found one lower by over 0.1 eV for 29 (18%), by 1.12 eV at most, and only a higher one for 25. It found one for 1 of the 2 that had none.", "In 14 random cases with no spin in the narrower cells, VASP's r²SCAN+rVV10 gave the saddles' heights over their two ends within 0.008 eV of this program's on average (1.0% of their mean size), and 0.04 eV at worst."], "search": "The learned potential PET-MAD relaxed 112 starts, and then 96 changes to the lowest. The starts brought the free molecule down onto the layer, and as that could bond its centre to the surface, 72 more were docked. Another learned potential relaxed the lowest again, with more starts. DFT relaxed 5 of the proposed structures.", "reaction": "MoO2Br2(g) → MoO2Br2*", "its_energy_eV": {"covered": {"rev-vdW-DF2": -7.54, "r²SCAN+rVV10": -8.29, "optB88-vdW": -7.48, "RPBE": -5.72, "range": "2.57 eV, 35% of their mean size (0.81 eV without RPBE)", "signs": "agree"}}, "in_rev-vdW-DF2": {"bonded": "Mo to 6 Mo; Br to 1 Mo (×2); O to 3 Mo; O to 1 Mo", "bonds_to_the_slab_Å": {"Mo1–Mo(l)": [2.68, 2.75, 2.76, 2.85, 2.86, 2.94], "Br2–Mo(l)": [2.53], "Br3–Mo(l)": [2.54], "O4–Mo(l)": [2.1, 2.12, 2.14], "O5–Mo(l)": [1.85]}, "own_bonds_Å": {"Mo1–Br2": 2.75, "Mo1–Br3": 2.74, "Mo1–O4": 2.13, "Mo1–O5": 2.01}, "bader_charge_e": -2.11, "bader_charges_e": {"Mo1": 0.96, "Br2": -0.48, "Br3": -0.48, "O4": -1.12, "O5": -0.98}, "work_function_eV": {"the_layer_alone": 4.19, "with_it": 4.79}, "wavenumbers_cm-1": "47 51 70 81 135 163 168 184 207 225 319 373 404 475 632", "structure_Å": "Mo1 0.00 0.00 3.55; Br2 1.85 -1.32 5.09; Br3 -1.85 1.32 5.09; O4 1.24 1.72 3.31; O5 -1.09 -1.54 4.23; Mo(l) 1.83 -1.83 2.61; Mo(l) -2.35 1.10 2.62; Mo(l) 2.03 0.68 1.66; Mo(l) -0.04 2.12 1.65; Mo(l) -0.51 -0.74 1.03; Mo(l) -1.61 -2.28 2.61; Mo(l) 2.19 3.45 2.54"}, "notes": ["So that value says nothing of the layer's effect, and isn't given."], "doubts": ["Some of these results are doubtful; see the notes after them."], "notes_on_the_results": {"doubts": ["On PET-MAD 95 of 112 starts of MoO2Br2* broke up, so it may split as it lands. Its state is only the lowest that stayed whole."]}, "run_times": ["a search for a fragment's layers with the learned potential PET-MAD (100 atoms): 3,486 s on 16 vCPUs (AMD EPYC).", "anneals by molecular dynamics, and relaxations with a learned potential, and not DFT (96 atoms): 92 s on one shared H100.", "relaxations with a learned potential, and not DFT, 2 runs (96 to 101 atoms): 1 to 38 s each on one shared H100.", "rev-vdW-DF2 relaxation of a slab in our DFT code, 10 runs (96 to 101 atoms): 82 to 806 s each on 16 vCPUs (AMD EPYC, Intel Xeon).", "rev-vdW-DF2 single point on a slab in our DFT code, with a search for lower electronic states, 4 runs (96 to 101 atoms): 31 to 712 s each on 16 vCPUs (AMD EPYC, Intel Xeon).", "a search for a fragment's poses with the learned potential PET-MAD (101 atoms): 1,632 s on 16 vCPUs (Intel Xeon).", "r²SCAN+rVV10 single point on a slab in our DFT code, with a search for lower electronic states, 2 runs (96 to 101 atoms): 244 to 270 s each on 16 vCPUs (AMD EPYC).", "optB88-vdW single point on a slab in our DFT code, with a search for lower electronic states, 2 runs (96 to 101 atoms): 77 to 159 s each on 16 vCPUs (AMD EPYC, Intel Xeon).", "RPBE single point on a slab in our DFT code, with a search for lower electronic states, 2 runs (96 to 101 atoms): 129 to 187 s each on 16 vCPUs (Intel Xeon).", "rev-vdW-DF2 force constants of an adsorbate by finite differences in our DFT code (101 atoms): 1,373 s on 16 vCPUs (Intel Xeon)."]}